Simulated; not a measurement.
{"material": "amorphous Al₂O₃", "defect": "C in place of Al", "method": "These results are calculated by density functional theory, in the hybrid HSE06 unless a key names another functional. The film is modelled by 6 periodic cells, with no surface, which were chosen from 8 for a low energy and a wide gap. First the learned potential PET-MAD-S 1.6 quenched them from the melt at about 60 K/ps, with springs to keep hot anions from pairing. r²SCAN then aged each by keeping whichever of over 100 local disturbances lowered it, and r²SCAN+rVV10 relaxed it to zero stress. Plain r²SCAN then relaxed its atoms once more. Each site is a random Al atom of a cell. The film only relaxes about the defect, and isn't melted or annealed with it, so an impurity that was there during growth may be bonded otherwise. Our plane-wave PAW DFT code relaxed each charge at fixed volume and spin, first in r²SCAN (500 eV) from distorted starts and from the neighbouring charges' structures, and then in HSE06 (450 eV) from the best of those, at the k-point (¼, ¼, ¼), with Γ too for the band edges. Spin–orbit coupling and zero-point motion are left out. Charged cells have Kumagai and Oba's correction, and vertical levels that of Gake et al., both in our own code, with the film's dielectric constants from perturbation theory in r²SCAN, at Γ in one to three of its cells.", "known_error": "In our tests, mostly on vacancies, H and main-group guests in oxides and nitrides, a site's thermodynamic level in HSE06 moved by 0.05 eV in VASP at the same structures (root mean square), by 0.2 in a cell four times as large, and by 0.2 with 60% more starts, which moved a mean of six sites by 0.1. Most hardly moved, and a few by 1 eV or more. Those starts moved HSE06's vertical levels by 0.4 eV, and formation energies in both HSE06 and r²SCAN by 0.2, apart from two sites in Si₃N₄. Where we compared them, HSE06's gaps of such cells lay from about 1.5 eV under measured ones (SiO₂ and AlN) to about 1 over (Nb₂O₅), so whether a level near an edge is in a real film's gap isn't settled.", "check_against_measurements": "In HSE06, eleven vertical levels in amorphous oxides were 0.9 eV from measured absorption, photoemission and detrapping energies (root mean square), which misses our bar of 0.6, though an absorption also has the attraction that these leave out. The error in a change was 1.2 eV, against 2.1 for predicting none. HSE06's thermodynamic levels in two silicate glasses failed against redox potentials in melts: under 80% of pairs were in order, and changes were worse than predicting none. A melt compensates each charge and these cells don't, and the errors follow the defect's charge, by about 1 eV for each unit.", "definitions": "A level is the Fermi level at which two relaxed charges are equal in energy, whatever barrier lies between them. A vertical level keeps the atoms of its first charge, and has no attraction between electron and hole. Each method's edges are its own highest filled and lowest empty levels of the same cell with nothing added. They can be tail states, and they and the film's own traps can lie on the miscoordinated atoms that a fast quench leaves. U is the level at which a charge gains an electron less that at which it loses one. It is given only at sites where every carrier is on or beside the defect, and the spin on the C changes in both steps with no bond between anions made or broken, so its mean needn't be the difference of the mean levels. A carrier counts as spread if under about half of it lies in a sphere of 15 atoms' volume. So small a cell can't hold a shallow, hydrogen-like state. A state with no unpaired electron is spin-restricted. Each method has its own state of each charge, which is the lowest that it found, except that one with a spread carrier has to be 0.7 eV lower to count, and one with a carrier trapped elsewhere 0.5 eV. Charges that weren't tried can be lower, as the film itself can trap further carriers. A bond is any contact within 0.45 Å of the covalent radii's sum that no third atom bridges at over 80°. Formation energies have the Fermi level at the method's own valence edge, and exchange atoms with graphite and fcc Al. They leave out what the glass itself gained, where undoing the defect shows a gain. If the C held all the change, its formal valence would be the charge plus 3. An atom's spin or share is that in its Voronoi cell.", "charges_tried": ["+1", "0", "−1"], "site": "4 of 6", "place_angstrom": [5.42, 0.74, 9.89], "bonds_of_the_Al_that_was_there_in_r2scan": "O at 1.74, O at 1.75, O at 1.75, O at 1.80 Å", "the_host_cells_atoms_by_number_of_bonds_in_r2scan": {"Al": {"4": 21, "5": 19, "6": 4}, "O": {"2": 3, "3": 55, "4": 8}}, "structure_before_relaxing_made_from_the_r2scan_host": {"lattice_angstrom": [[10.424, -0.027, -0.093], [-0.027, 10.313, 0.183], [-0.093, 0.183, 10.787]], "positions_angstrom": {"Al1": [9.85, 7.89, 7.23], "Al2": [8.38, 10.27, 3.46], "Al3": [8.18, 6.14, 5.24], "Al4": [0.93, 5.05, 7.98], "Al5": [5.69, 5.9, 3.45], "Al6": [1.79, 2.8, 6.66], "Al7": [2.08, 7.62, 9.2], "Al8": [0.08, 8.21, 1.06], "Al9": [9.79, 3.28, 1.02], "Al10": [8.71, 2.98, 4.95], "Al11": [10.12, 2.55, 9.22], "Al12": [8.47, 6.77, 2.45], "Al13": [10.08, 0.54, 0.66], "Al14": [3.24, 4.98, 10.33], "Al15": [7.33, 9.26, 1.21], "Al16": [2.07, 2.69, 1.3], "Al17": [3.7, 8.1, 3.71], "Al18": [0.57, 10.31, 8.27], "Al19": [4.55, 8.71, 7.82], "Al20": [1.11, 3.77, 4.0], "Al21": [7.0, 4.53, 1.14], "Al22": [7.27, 2.22, 7.83], "Al23": [0.56, 6.94, 4.16], "Al24": [3.09, 0.66, 7.78], "Al25": [1.94, 8.87, 6.0], "Al26": [2.8, 9.81, 0.2], "Al27": [8.32, 0.25, 6.35], "Al28": [4.83, 7.76, 10.85], "Al29": [5.78, 5.76, 9.36], "Al30": [1.36, 9.85, 2.83], "Al31": [8.49, 5.01, 8.98], "Al32": [4.83, 2.98, 2.82], "Al33": [5.96, 4.3, 5.68], "Al34": [7.58, 2.14, 2.01], "Al35": [8.29, 9.9, 9.42], "Al36": [4.92, 10.07, 2.38], "Al37": [0.58, 5.84, 0.12], "Al38": [6.44, 8.54, 5.09], "Al39": [7.16, 7.53, 7.83], "Al40": [3.32, 6.19, 6.44], "Al41": [2.79, 5.4, 2.52], "Al42": [4.75, 3.17, 8.2], "Al43": [2.83, 1.24, 3.98], "O44": [5.56, 4.17, 3.92], "O45": [1.97, 10.01, 4.57], "O46": [4.52, 1.31, 3.33], "O47": [7.72, 4.46, 5.35], "O48": [6.88, 5.97, 2.14], "O49": [10.33, 3.52, 5.09], "O50": [4.58, 10.24, 8.76], "O51": [5.96, 8.41, 6.79], "O52": [3.22, 9.2, 2.4], "O53": [8.24, 1.85, 3.64], "O54": [3.39, 2.39, 7.51], "O55": [9.81, 0.73, 9.14], "O56": [4.82, 5.53, 5.99], "O57": [9.09, 9.28, 0.43], "O58": [5.7, 8.5, 1.32], "O59": [8.51, 8.28, 8.72], "O60": [3.24, 8.37, 10.4], "O61": [0.69, 3.5, 2.28], "O62": [7.19, 5.14, 10.3], "O63": [3.4, 7.29, 7.88], "O64": [0.7, 7.7, 10.39], "O65": [2.95, 3.34, 10.73], "O66": [8.33, 1.98, 6.3], "O67": [3.35, 9.64, 6.79], "O68": [8.52, 3.22, 8.68], "O69": [0.81, 8.07, 2.81], "O70": [9.85, 5.92, 7.98], "O71": [3.28, 3.71, 2.51], "O72": [7.43, 0.41, 7.87], "O73": [9.67, 6.57, 1.18], "O74": [8.33, 7.39, 6.39], "O75": [7.07, 5.76, 8.03], "O76": [0.75, 3.31, 8.11], "O77": [4.43, 4.73, 8.86], "O78": [4.77, 5.8, 0.14], "O79": [2.07, 4.93, 6.65], "O80": [6.86, 10.19, 10.44], "O81": [9.73, 9.74, 6.96], "O82": [2.08, 0.24, 9.22], "O83": [9.32, 6.28, 3.92], "O84": [8.41, 3.87, 1.92], "O85": [2.13, 5.55, 0.95], "O86": [8.74, 1.76, 0.73], "O87": [8.11, 8.49, 2.66], "O88": [1.13, 9.77, 0.95], "O89": [5.97, 3.09, 6.9], "O90": [7.7, 9.79, 5.05], "O91": [1.84, 5.76, 9.33], "O92": [1.09, 8.53, 7.98], "O93": [2.3, 2.68, 4.87], "O94": [6.9, 0.36, 2.12], "O95": [0.58, 2.12, 0.19], "O96": [2.08, 1.26, 2.37], "O97": [9.89, 4.59, 10.34], "O98": [0.5, 7.74, 5.73], "O99": [5.18, 9.02, 3.98], "O100": [2.96, 7.53, 5.2], "O101": [1.43, 1.04, 6.93], "O102": [5.89, 2.27, 9.2], "O103": [5.72, 7.63, 9.23], "O104": [1.58, 5.5, 3.81], "O105": [10.02, 0.15, 2.51], "O106": [4.37, 0.39, 0.47], "O107": [6.69, 6.85, 4.54], "O108": [6.06, 3.04, 1.57], "O109": [4.11, 6.49, 2.99], "C110": [5.42, 0.74, 9.89]}}, "gap_in_hse06_ev": 5.44, "gap_in_r2scan_ev": 4.34, "levels": [{"charges": "+1/0", "above_valence_edge_in_hse06_ev": 4.38, "below_conduction_edge_in_hse06_ev": 1.05, "above_valence_edge_in_r2scan_ev": 3.4}, {"charges": "0/−1", "above_valence_edge_in_hse06_ev": 3.92, "below_conduction_edge_in_hse06_ev": 1.51, "above_valence_edge_in_r2scan_ev": 3.05}, {"charges": "+1/−1", "above_valence_edge_in_hse06_ev": 4.15, "below_conduction_edge_in_hse06_ev": 1.28, "above_valence_edge_in_r2scan_ev": 3.22}], "vertical_levels": [{"from_charge": "0", "to_charge": "+1", "above_valence_edge_in_hse06_ev": 1.7, "below_conduction_edge_in_hse06_ev": 3.74}, {"from_charge": "−1", "to_charge": "0", "above_valence_edge_in_hse06_ev": 0.35, "below_conduction_edge_in_hse06_ev": 5.08}], "u_by_charge_in_hse06_ev": {"0": -0.46}, "states_in_hse06": [{"charge": "+1", "unpaired_electrons": 0, "lowest_of_the_charges_tried_at_fermi_levels": "below 4.15 eV", "formation_energy_in_r2scan_ev": 5.09, "correction_included_in_hse06_ev": 0.15, "bonds_of_the_added_C": "O at 1.35, O at 1.41, O at 1.43, O at 1.44 Å", "other_minima": [{"uncorrected_energy_over_this_in_hse06_ev": 0.13, "unpaired_electrons": 0}], "unpaired_electrons_tried_in_either_method": [0], "starts": {"HSE06": 2, "r²SCAN": 7}, "largest_force_ev_per_angstrom": 0.011, "relaxed_positions_of_atoms_that_moved_over_0.15_angstrom": {"Al10": [8.7, 3.02, 4.79], "Al17": [3.58, 8.23, 3.68], "Al19": [4.62, 8.61, 7.94], "Al22": [7.53, 2.27, 7.62], "Al42": [4.79, 2.99, 8.43], "O45": [2.18, 9.89, 4.5], "O49": [10.27, 3.61, 4.96], "O50": [4.72, 10.25, 8.92], "O52": [3.28, 9.29, 2.18], "O57": [8.95, 9.36, 0.33], "O66": [8.43, 1.96, 6.14], "O67": [3.44, 9.6, 6.96], "O77": [4.51, 4.59, 8.97], "O80": [6.59, 10.25, 10.31], "O89": [6.05, 3.08, 7.12], "O102": [5.6, 1.86, 9.52], "O106": [4.58, 0.26, 0.18], "C110": [5.37, 0.57, 9.83]}}, {"charge": "0", "unpaired_electrons": 1, "carriers": "on or beside the defect", "formation_energy_in_r2scan_ev": 8.49, "bonds_of_the_added_C": "O at 1.36, O at 1.37, O at 1.38 Å", "atoms_with_most_spin": [{"atom": "C110", "spin": 0.68}], "unpaired_electrons_tried_in_either_method": [1], "starts": {"HSE06": 1, "r²SCAN": 16}, "largest_force_ev_per_angstrom": 0.01, "relaxed_positions_of_atoms_that_moved_over_0.15_angstrom": {"Al6": [1.92, 2.86, 6.72], "Al15": [7.18, 9.38, 1.11], "Al22": [7.45, 2.18, 7.72], "Al27": [8.43, 0.23, 6.22], "Al36": [4.66, 10.08, 2.38], "Al42": [4.86, 3.07, 8.33], "O46": [4.42, 1.3, 3.45], "O49": [10.24, 3.67, 4.94], "O50": [4.83, 10.32, 8.8], "O52": [3.07, 9.07, 2.6], "O57": [8.97, 9.38, 0.33], "O58": [5.57, 8.63, 1.25], "O67": [3.43, 9.6, 6.95], "O69": [0.65, 8.08, 2.8], "O72": [7.53, 0.38, 7.72], "O77": [4.54, 4.61, 8.98], "O80": [6.72, 10.25, 10.19], "O81": [9.84, 9.72, 6.83], "O87": [7.99, 8.54, 2.53], "O89": [6.08, 3.09, 7.02], "O96": [1.93, 1.26, 2.52], "O100": [3.06, 7.51, 5.33], "O102": [5.98, 1.91, 9.16], "O106": [3.94, 0.52, 0.77], "C110": [5.67, 0.63, 9.53]}}, {"charge": "−1", "unpaired_electrons": 0, "carriers": "on or beside the defect", "lowest_of_the_charges_tried_at_fermi_levels": "above 4.15 eV", "formation_energy_in_r2scan_ev": 11.54, "correction_included_in_hse06_ev": 0.24, "bonds_of_the_added_C": "O at 1.26, O at 1.30, Al at 1.97 Å", "unpaired_electrons_tried_in_either_method": [0, 2], "starts": {"HSE06": 1, "r²SCAN": 17}, "largest_force_ev_per_angstrom": 0.037, "relaxed_positions_of_atoms_that_moved_over_0.15_angstrom": {"Al5": [5.69, 5.7, 3.58], "Al9": [9.97, 3.35, 0.99], "Al14": [3.29, 5.33, 10.42], "Al15": [7.1, 9.3, 1.29], "Al16": [2.37, 2.37, 1.19], "Al17": [3.76, 7.96, 3.72], "Al18": [0.51, 10.39, 8.12], "Al19": [4.57, 8.46, 7.58], "Al22": [7.34, 2.1, 7.91], "Al24": [3.07, 0.81, 7.76], "Al26": [2.63, 9.96, 0.05], "Al28": [5.08, 8.24, 10.59], "Al30": [1.3, 9.81, 2.96], "Al33": [5.92, 4.12, 5.93], "Al34": [7.73, 2.21, 1.98], "Al35": [8.19, 9.69, 9.47], "Al36": [4.42, 10.14, 2.38], "Al38": [6.48, 8.53, 4.89], "Al39": [7.19, 7.52, 7.69], "Al42": [3.96, 3.16, 9.07], "Al43": [2.7, 1.24, 4.13], "O44": [5.55, 3.99, 4.09], "O45": [1.89, 9.99, 4.75], "O50": [4.67, 10.85, 8.91], "O51": [6.01, 8.41, 6.59], "O52": [2.99, 9.07, 2.63], "O54": [3.23, 2.58, 7.6], "O57": [9.08, 9.44, 0.41], "O58": [5.3, 8.97, 1.36], "O59": [8.59, 8.2, 8.59], "O60": [3.35, 8.66, 10.14], "O61": [0.86, 3.58, 2.22], "O63": [3.29, 7.23, 7.77], "O65": [2.99, 3.55, 10.55], "O67": [3.43, 9.67, 6.97], "O69": [0.62, 8.08, 2.85], "O71": [3.43, 3.62, 2.32], "O72": [7.44, 0.23, 7.88], "O77": [4.43, 4.82, 8.99], "O78": [4.84, 6.23, 0.03], "O80": [6.77, 9.06, 10.4], "O81": [9.77, 9.69, 6.79], "O82": [1.98, 0.39, 9.11], "O84": [8.53, 3.93, 1.86], "O85": [2.21, 5.69, 0.97], "O86": [8.9, 1.89, 0.67], "O87": [7.92, 8.45, 2.63], "O89": [6.02, 2.9, 7.11], "O94": [7.13, 0.5, 2.02], "O95": [0.74, 2.07, 0.16], "O96": [1.88, 1.28, 2.6], "O98": [0.57, 7.6, 5.75], "O102": [6.39, 1.71, 9.6], "O103": [5.62, 7.65, 8.83], "O106": [3.59, 0.82, 0.8], "O109": [4.12, 6.32, 3.08], "C110": [5.17, 1.62, 9.26]}}]}